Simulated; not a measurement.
{"formula": "Ni5SnAs2", "space_group": "Immm", "property": "band gap", "method": {"name": "HSE06, without phonons or spin–orbit coupling", "program": "dft", "known_error": "In our tests HSE06 closed several narrow gaps, of up to 0.3 eV, and an optical one of 0.75 eV. A zero can also be false where the real crystal has a lower symmetry."}, "values": {"band_gap_eV": 0.0, "band_gap_with_spin_orbit_eV": null}, "structure": {"cell": {"a": 3.695, "b": 5.195, "c": 11.176}, "sites": [["Ni", "2a", 0, 0, 0], ["Ni", "8l", 0, 0.2585, 0.378], ["Sn", "2d", 0.5, 0, 0.5], ["As", "4i", 0, 0, 0.2087]], "relaxed_in": "r²SCAN", "starting_structure": "a calculated one from the Alexandria database"}, "ground_state": {"method": "r²SCAN", "program": "dft", "energy_above_hull_meV_per_atom": 34, "band_gap_eV": 0.0, "band_gap_with_spin_orbit_eV": 0.0, "magnetic_order": "none"}, "notes_on_the_results": {"notes": ["HSE06 with spin–orbit coupling wasn't run, since so plain a metal would have no gap with it either."]}, "run_times": {"this_property": ["HSE06 single point with band energies (8 atoms, 144 k-points, bands at 7 k-points): 18 s on 16 vCPUs (AMD EPYC)."]}}